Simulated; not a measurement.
{"material": "I4/mmm TiGa₃(112) on Im-3m Nb(100)", "family": "joints between two conductors", "design": {"substrate": "Nb", "film": "TiGa3", "fit": 1}, "method": "One abrupt interface between two stoichiometric slabs in vacuum, at 0 K, with the film strained to the substrate. Indices are on the axes of each space group's standard setting. Each crystal was relaxed beforehand in r²SCAN+rVV10 in VASP. The learned potential PET-MAD ranked its faces and endings, and with D3 chose the arrangement, and but for magnetic metals and some other magnets set the film's thinning and inner displacements and each slab's far face, which DFT holds as they are. r²SCAN+rVV10 in our DFT code (PAW, 480 eV, dipole correction) relaxed up to 6 Å on each side of the interface, and the same atoms of each slab alone, for up to three pairs of endings. The values are those of the pair with the highest work of separation less the cost of its two cuts, which is the potential's less what the bare slabs gain in DFT.", "check_against_measurements": {"summary": "The works were compared with published values for 30 pairs. The 6 pairs of solid elements, whose values rest on estimated surface energies, were 0.27 J/m² off (root mean square), but the 24 of a metal on a carbide, nitride or boride, mostly measured as liquid drops and then raised by 28% (the median by which the solid metals' calculated surface energies exceed their liquids' measured surface tensions), were 1.3 J/m² too high on average, and their differences hardly beat predicting none (1.15 against 1.26 J/m²). The work functions of 41 faces, nearly all of elements, were 0.31 eV off, and 0.11 eV too low on average. Works between other compounds, and the distance, are unchecked. About a fifth of the library was added after this comparison: most of its magnets, ordered alloys and semimetals, every crystal of over 24 atoms, and those with Pr, Nd or a noble gas.", "properties": {"work of separation": {"bar": "missed, with an error in a change of 1.18 J/m², against a bar of 0.45 and 1.44 for predicting no change", "least_change_taken_as_resolved": "1.45 J/m²"}, "contact potential": {"bar": "missed, with an error in a change of 0.41 eV, against a bar of 0.30 and 0.82 for predicting no change", "least_change_taken_as_resolved": "0.45 eV"}}}, "warnings": ["Nothing tests how far the two crystals would react in time, or whether this interface could be grown. Other faces, endings or oxygen contents can give very different values."], "caution": "Some of these results are doubtful; see the notes after them.", "substrate": {"formula": "Nb", "space_group": "Im-3m", "lattice_lengths_A": [3.294, 3.294, 3.294], "face": "(100)", "cells_in_the_ending": 1, "outer_planes_before_relaxing": "Nb, Nb at 1.6 Å", "bare_work_function_eV": 3.65}, "film": {"formula": "TiGa3", "space_group": "I4/mmm", "lattice_lengths_A": [3.751, 3.751, 8.709], "face": "(112)", "cells_in_the_ending": 1, "outer_planes_before_relaxing": "TiGa₃, TiGa₃ at 2.3 Å", "on_the_relaxed_bare_face": "each element's outermost atom lies at a depth of 0.0 Å for Ga and 0.4 Å for Ti", "note": "The lattice lengths are the unstrained crystal's, and the bare levels the strained film's.", "bare_work_function_eV": 4.14}, "fit": "2 cells of TiGa₃(112) on 5 of Nb(100), with [3-1-1] along [02-1], in 54.3 Å² and 83 atoms; the film is strained by +2.2% and −1.8% in the plane and +0.1% along its normal", "values": {"work_of_separation_J_per_m2": 3.45, "shortest_distance_across_A": 2.63, "contact_potential_eV": 0.49}, "standard_errors": {}, "definitions": {"work_of_separation_J_per_m2": "The energy to part the interface into two relaxed slabs, with the film still strained.", "shortest_distance_across_A": "The shortest distance between an atom of the substrate and one of the film.", "contact_potential_eV": "The film's work function less the substrate's, on the bare faces that join."}, "search": ["the learned potential PET-MAD, with D3's dispersion, relaxed 32 placings, and has a work of separation of 3.67 J/m² for this one", "TiGa₃ ends, before relaxing and in one cell of its face, in TiGa₃, TiGa₃ at 2.3 Å"], "other_endings": [], "bonding": "shortest distance across 2.63 Å (Ga–Nb, the film's atom first); contacts within 1.17 times their covalent radii and 0.7 Å of both atoms' shortest: Ga–Nb 36.9 per nm² at 2.63–3.29 Å, Ti–Nb 11.1 per nm² at 2.65–3.47 Å", "structure": {"cell_A": [[3.294, 6.588, 0.0], [-6.588, 3.294, 0.0], [0.0, 0.0, 38.4]], "symbols": "Nb Nb Nb Nb Nb Nb Nb Nb Nb Nb Nb Nb Nb Nb Nb Nb Nb Nb Nb Nb Nb Nb Nb Nb Nb Nb Nb Nb Nb Nb Nb Nb Nb Nb Nb Ti Ga Ga Ga Ti Ga Ga Ga Ti Ga Ga Ga Ti Ga Ga Ga Ti Ga Ga Ga Ti Ga Ga Ga Ti Ga Ga Ga Ti Ga Ga Ga Ti Ga Ga Ga Ti Ga Ga Ga Ti Ga Ga Ga Ti Ga Ga Ga", "substrate_atoms": 35, "positions_from_the_learned_potential_A": [[-0.0, 3.29, 7.51], [-1.65, 4.94, 8.97], [-3.29, 3.29, 10.63], [-1.65, 4.94, 12.3], [-3.28, 3.32, 13.97], [-1.71, 4.9, 15.69], [-3.46, 2.94, 17.3], [-0.0, 6.58, 7.51], [-1.65, 8.23, 8.97], [-3.29, 6.59, 10.63], [-1.65, 8.24, 12.3], [-3.31, 6.59, 13.98], [-1.65, 8.28, 15.42], [-3.02, 7.0, 17.34], [-3.3, 3.29, 7.51], [-4.94, 4.94, 8.97], [-6.59, 3.29, 10.63], [-4.94, 4.94, 12.3], [-0.02, 0.05, 13.9], [-4.88, 5.02, 15.65], [-0.04, 0.18, 17.13], [-3.3, 6.58, 7.51], [1.65, 4.94, 8.97], [0.0, 3.29, 10.63], [1.65, 4.94, 12.3], [-0.0, 3.31, 13.96], [1.65, 4.93, 15.56], [-0.04, 3.3, 17.3], [3.29, 6.58, 7.51], [-1.65, 1.64, 8.97], [0.0, 6.59, 10.63], [-1.65, 1.65, 12.3], [0.01, 6.54, 13.89], [-1.66, 1.65, 15.55], [-0.07, 6.5, 17.0], [-4.33, 5.48, 30.58], [-0.33, 1.72, 30.89], [0.22, 4.36, 30.75], [-4.0, 8.43, 30.75], [-6.39, 3.42, 28.58], [-3.89, 4.15, 28.43], [-3.5, 7.08, 28.48], [0.63, 2.96, 28.48], [1.48, 4.5, 26.23], [-0.99, 3.68, 26.23], [-5.52, 4.91, 26.23], [-3.04, 5.74, 26.23], [-0.55, 2.31, 24.0], [-4.7, 6.5, 23.94], [-2.59, 4.38, 23.99], [-5.07, 3.6, 23.97], [-4.17, 5.08, 21.79], [-0.11, 1.22, 21.59], [0.43, 3.84, 20.96], [-3.91, 8.12, 21.87], [-1.52, 4.8, 19.16], [-3.58, 3.3, 19.92], [-3.42, 6.73, 19.91], [-4.73, 5.07, 18.48], [0.61, 7.13, 30.58], [-1.98, 6.66, 30.89], [-4.73, 2.71, 30.75], [-2.36, 3.49, 30.75], [-1.45, 5.06, 28.58], [1.05, 5.8, 28.43], [-1.85, 2.13, 28.48], [-1.02, 7.9, 28.48], [-3.46, 2.85, 26.23], [-2.64, 8.62, 26.23], [-0.58, 6.55, 26.23], [-1.39, 0.79, 26.23], [-2.2, 7.25, 23.98], [0.29, 8.03, 23.99], [2.33, 6.1, 24.01], [-0.09, 5.17, 23.9], [0.78, 6.77, 21.59], [-1.62, 5.81, 21.72], [-1.37, 8.68, 21.84], [-1.99, 3.05, 21.8], [-2.88, 9.48, 19.63], [1.45, 5.14, 18.69], [-1.55, 1.59, 19.02], [-0.95, 7.49, 19.32]], "relaxed_positions_A": [[-0.0, 3.29, 7.51], [-1.65, 4.94, 8.97], [-3.29, 3.29, 10.63], [-1.65, 4.94, 12.3], [-3.29, 3.3, 13.98], [-1.66, 4.93, 15.63], [-3.38, 3.17, 17.25], [-0.0, 6.58, 7.51], [-1.65, 8.23, 8.97], [-3.29, 6.59, 10.63], [-1.65, 8.24, 12.3], [-3.3, 6.58, 13.96], [-1.63, 8.26, 15.48], [-3.11, 6.83, 17.29], [-3.3, 3.29, 7.51], [-4.94, 4.94, 8.97], [-6.59, 3.29, 10.63], [-4.94, 4.94, 12.3], [0.0, 0.01, 13.92], [-4.9, 5.01, 15.6], [0.0, 0.11, 17.06], [-3.3, 6.58, 7.51], [1.65, 4.94, 8.97], [0.0, 3.29, 10.63], [1.65, 4.94, 12.3], [0.01, 3.29, 13.94], [1.64, 4.93, 15.53], [-0.06, 3.32, 17.16], [3.29, 6.58, 7.51], [-1.65, 1.64, 8.97], [0.0, 6.59, 10.63], [-1.65, 1.65, 12.3], [0.0, 6.58, 13.92], [-1.66, 1.66, 15.56], [-0.01, 6.55, 17.06], [-4.38, 5.5, 30.56], [-0.38, 1.73, 30.87], [0.16, 4.38, 30.74], [-4.06, 8.45, 30.74], [-6.44, 3.43, 28.56], [-3.94, 4.17, 28.41], [-3.55, 7.09, 28.47], [0.58, 2.98, 28.47], [1.43, 4.51, 26.21], [-1.04, 3.69, 26.21], [-5.57, 4.92, 26.21], [-3.09, 5.75, 26.21], [-0.58, 2.33, 23.96], [-4.75, 6.54, 23.93], [-2.64, 4.4, 23.98], [-5.12, 3.6, 23.95], [-4.27, 5.09, 21.78], [-0.2, 1.32, 21.49], [0.32, 3.93, 21.19], [-3.94, 8.13, 21.84], [-1.52, 4.82, 19.09], [-3.59, 3.31, 19.89], [-3.46, 6.7, 19.89], [-4.9, 5.06, 18.56], [0.56, 7.14, 30.56], [-2.03, 6.67, 30.87], [-4.78, 2.73, 30.74], [-2.41, 3.51, 30.74], [-1.5, 5.08, 28.56], [1.0, 5.82, 28.41], [-1.9, 2.15, 28.47], [-1.07, 7.92, 28.47], [-3.51, 2.86, 26.21], [-2.69, 8.63, 26.21], [-0.63, 6.57, 26.21], [-1.44, 0.81, 26.21], [-2.24, 7.26, 23.97], [0.25, 8.03, 23.96], [2.29, 6.12, 23.98], [-0.15, 5.19, 23.87], [0.73, 6.78, 21.47], [-1.71, 5.85, 21.7], [-1.42, 8.7, 21.8], [-2.12, 3.06, 21.85], [-2.97, 9.52, 19.64], [1.42, 5.02, 18.69], [-1.58, 1.63, 18.85], [-1.06, 7.54, 19.28]], "largest_force_eV_per_A": 0.074}, "notes_on_the_results": {"warnings": ["The joined cell has rearranged, moving an atom of Ga in TiGa₃ by 1.5 Å, and another search could end elsewhere."]}, "run_times": ["structure search with the learned potential PET-MAD and D3 (83 atoms): 180 s on 16 vCPUs (AMD EPYC).", "r²SCAN+rVV10 relaxation of a slab in our DFT code, 3 runs (35 to 83 atoms): 26 to 166 s each on 16 vCPUs (AMD EPYC).", "r²SCAN+rVV10 single point of a slab in our DFT code, 3 runs (35 to 83 atoms): 12 to 100 s each on 16 vCPUs (AMD EPYC)."]}